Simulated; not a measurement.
{"formula": "GaAlO3", "space_group": "C2/m", "property": "point defect", "of": {"defect": "N on O's site", "site": ["O", "4i", 0.4988, 0, 0.2409]}, "method": {"name": "r²SCAN supercell at one k-point, searched from several starting structures in PBEsol, relaxed in VASP, given its energies by single points in our DFT code, corrected for its size, and set against HSE06's band edges, with VASP's changes of energy in a larger supercell of 190 atoms", "program": "VASP 6.6.1 for the supercells' structures, with our DFT code for their energies, our DFT code for the band edges and the permittivity, and pydefect 0.10.1 for the correction", "known_error": "Twenty-four acceptors' levels were 0.26 eV from measured ones on average, and mostly too deep; formation energies were 0.5 eV off for Schottky and Frenkel pairs, nearly all in halides, and a like calculation of neutral oxygen vacancies was 0.8 eV off; those tests had no larger supercell, with which 21 acceptors' error fell from 0.22 to 0.16 eV. All those tests but the oxygen vacancies' had VASP's energies for the supercells, and not our DFT code's. The cells weren't relaxed again in our DFT code, which would usually change the energies only slightly. A capture's relaxation and emission peak are more sensitive to that."}, "notes": ["N₂ and O₂ are taken as no richer than at 1000 K and 1 bar, and all else is at 0 K.", "Only the nearest neighbours are listed, so longer bonds may be left out. An element's sites are numbered in the order in which the structure lists them. HSE06 often makes so wide a gap too narrow, by a few tenths of an eV or, in the widest, by over 2 eV, so levels may lie further from one edge or both than is given, and one just inside the true gap may be missed. The edges' error also passes into the formation energies of charged states, and of those with a shallow or localised carrier.", "The remaining notes are on the crystal's structure and ground state.", "The gap in r²SCAN is typically 20 to 30% too narrow, by our tests."], "structure": {"cell": {"a": 12.003, "b": 2.954, "c": 5.724, "beta": 104.26}, "sites": [["Ga", "4i", 0.0915, 0, 0.2969], ["Al", "4i", 0.3399, 0, 0.1816], ["O", "4i", 0.1651, 0, 0.6174], ["O", "4i", 0.1751, 0, 0.0611], ["O", "4i", 0.4988, 0, 0.2409]], "relaxed_in": "r²SCAN", "starting_structure": "an ordered model of a disordered alloy, made by putting other elements into a structure from the Materials Project or the Crystallography Open Database and relaxing it with the learned potential PET-OMat"}, "values": {"host_band_gap_eV": 5.14, "stable_charges": [1, 0, -1], "transition_levels": [{"charges": "+1/0", "above_valence_band_eV": 1.3, "below_conduction_band_eV": 3.83}, {"charges": "0/-1", "above_valence_band_eV": 3.14, "below_conduction_band_eV": 2.0}], "formation_energy_with_fermi_level_at_valence_band_top_eV": {"+1": 1.01, "0": 2.31, "-1": 5.45}, "formation_energy_with_fermi_level_in_mid_gap_eV": 2.31, "growth_for_these_energies": {"favours_the_defect": "most", "chemical_potentials_from_elements_at_0_K_eV": {"N": -1.03, "O": -3.29}, "in_equilibrium_with": ["N₂ gas at 1000 K and 1 bar", "solid Ga₂O₃ from the Materials Project", "solid GaN from the Materials Project"]}, "unpaired_electrons": {"+1": 0, "0": 1, "-1": 0}, "capture_of_a_carrier": {"charge_before": -1, "captures": "hole", "zero_phonon_line_eV": 3.14, "relaxation_energy_eV": 1.09, "mean_phonon_energy_meV": 66, "huang_rhys_factor": 16.4, "classical_barrier_to_nonradiative_capture_eV": 0.97, "emission_peak_if_radiative_eV": 2.05, "emission_width_at_300_K_eV": 0.68}}, "ground_state": {"method": "r²SCAN", "program": "our DFT code", "energy_above_hull_meV_per_atom": 2, "magnetic_order": "none"}, "notes_on_the_results": {"notes": ["Charges from +1 to −1 were calculated, in a supercell of 100 atoms whose images lie 10.3 Å apart. There, at one mean-value k-point, away from Γ, VASP relaxed 82 defect structures with PBEsol, and then, with r²SCAN, the best at each charge that the defect held. A relaxation stops, often at its first step in the second functional, once it is predicted to gain under 4 meV more in the first or 8 meV in the second, and that gain is counted. One that runs out of steps may have up to 50 meV left. The size correction (after Kumagai and Oba) uses a static permittivity of 8.4 to 11.1 by axis. Each of three sites of O had its own search through the charges. The numbers here are for the site O3, on which the defect costs least in r²SCAN, to within 0.05 eV, at a charge of 0.", "Aligned by the mean electrostatic potential, HSE06's valence-band top lies 0.88 eV below r²SCAN's, and its conduction-band bottom 0.28 eV above r²SCAN's, whose gap is 3.97 eV with the supercell's settings. Unless it is said below, a deep level stays put while those edges move, so its depth changes by that edge's shift.", "The formation energies and levels are from single points in our DFT code with r²SCAN, at the same k-point, on the structures that VASP relaxed: the perfect cell's and the defect's at charges of +1, 0 and −1. The elements' energies are our DFT code's too, as the chemical potentials are. The structures, the spins, the orbitals that decide which states count, the changes in the larger supercell and the relaxation that follows a capture are VASP's. So are r²SCAN's own gap and band edges above, and the energy by which the perfect crystal traps a carrier, which therefore compares only roughly with the energies here. Any other structure's energy is VASP's, plus the two codes' difference at the nearest of those charges.", "With r²SCAN, VASP also relaxed the states that are stable or nearly so in a larger supercell, of 190 atoms whose images lie 13.1 Å apart, and corrected them likewise. That changed their energies by −0.04 eV at +1, −0.01 eV at 0 and −0.03 eV at −1. The results include those changes, while the structures, the relaxation that follows a capture and any other state's energy are the first cell's. Counting from the valence-band top, the first cell alone gave (+1/0) at 1.27 eV; (0/−1) at 3.16 eV.", "At a charge of −1, it has 2 Ga at 1.79 Å and 1 Al at 1.81 Å, where O had 2 Ga at 1.83 Å and 1 Al at 1.85 Å. At a charge of 0, with one unpaired electron and 77% of the atoms' spin on one N, it has 2 Ga at 1.86 Å and 1 Al at 1.90 Å, where O had 2 Ga at 1.83 Å and 1 Al at 1.85 Å. At a charge of +1, it has 1 O at 1.52 Å, 2 Ga at 1.94 Å and 1 Al at 2.00 Å, where O had 2 Ga at 1.83 Å and 1 Al at 1.85 Å, and lies 0.6 Å off the site.", "These energies put the crystal 2 meV per atom above its competing phases of other formulas, which is within the functional's error, so it is taken as level with them, which narrows the chemical potentials' range or fixes them.", "At a charge of −1 the defect can capture a hole from the valence-band top, which frees 3.14 eV. The atoms then move, by 1.7 amu^½ Å in mass-weighted distance, and give 1.09 eV to phonons, so the emission peaks at 2.05 eV. Of that relaxation, 0.39 eV is the correction for the cell's size, mostly for the ions' polarisation beyond it. The motion and its forces are only those within the cell. By the forces that set off that motion, the phonons' mean energy is 66 meV, and so the Huang–Rhys factor is 16. That makes the band 0.63 eV wide at half its height in the cold, and 0.68 eV at 300 K. The two states' parabolas cross 0.97 eV up, which is the classical barrier to capture without light. Any error in HSE06's gap passes into these energies. Stiff modes rule the phonons' mean energy, so the Huang–Rhys factor is a lower bound. The hole is taken from its band's edge, though by this method it first traps itself in this crystal, by 0.63 eV, which would lower the zero-phonon line by as much. In our tests in GaN, this method's emission peaks were 0.15 to 0.9 eV too low.", "The levels on the other sites are only for information, and are from r²SCAN's energies in the first supercell, counted from HSE06's valence-band top. On O2 it costs 0.37 eV more in mid-gap, and has (+3/+2) at 0.27 eV; (+2/0) at 0.90 eV; (0/−1) at 1.96 eV. On O1 it costs 0.37 eV more in mid-gap, and has (+3/+2) at 0.25 eV; (+2/0) at 1.15 eV; (0/−1) at 3.01 eV."]}, "run_times": {"this_property": ["Our DFT code, r²SCAN single point, 5 runs: from 6 s (10 atoms, 96 k-points) to 78 s (100 atoms, 1 k-point, spin-polarised) on 4 vCPUs, summing to 2.7 min.", "Our DFT code, HSE06 single point with band energies (10 atoms, 80 k-points, bands at 3 k-points): 32 s on 16 vCPUs (AMD EPYC).", "Our DFT code, r²SCAN single point with band energies (10 atoms, 200 k-points, bands at 4 k-points): 9 s on 4 vCPUs (AMD EPYC).", "Our DFT code, r²SCAN DFPT Γ-point phonons, permittivity and Born charges with their ground state (10 atoms, 96 k-points, further k-points of its own for the field's response): 14 s on 16 vCPUs (AMD EPYC).", "pydefect, finite-size charge corrections, 84 runs: 2 to 4 s each on 4 vCPUs, summing to 3.9 min.", "Its runs, timed or not, include those on the perfect crystal, and any on an element, but not those behind its hull of competing phases."]}}